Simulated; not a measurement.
{"formula": "Nb2SbO6", "space_group": "C2/c", "property": "electric field gradients and quadrupole couplings", "method": {"name": "r²SCAN", "program": "dft", "known_error": "In our tests on 74 crystals, none a known magnet or with a U, 83 quadrupole couplings lay typically 10% from the measured ones, but small ones can be far off, and in four salts with nearly degenerate d orbitals Fe's Mössbauer splittings were mostly 1.6 to 3 times too large."}, "notes": ["The gradients are for atoms at rest. Vzz is the tensor's principal value of largest size. A coupling is the size of eQVzz/h, for the isotope's tabulated quadrupole moment Q (Stone, IAEA, INDC(NDS)-0833, 2021). A site's number counts its element's sites in the structure's order.", "Spin–orbit coupling is left out, which can move the gradients at and beside Sb. In our tests it moved some heavy elements' by next to nothing, and Bi's in Bi₂Se₃ by over half.", "The gradients are those of the magnetic state, whose order, uneven filling of the orbitals or slight distortion can give a site a gradient or an asymmetry that the structure's symmetry forbids. Where it makes a site's atoms differ, the largest is given. An NQR line leaves out the hyperfine field of that order, which would split it.", "The remaining notes are on the crystal's structure and ground state.", "Without a U, r²SCAN can turn an insulating oxide or halide with moments into a metal.", "r²SCAN can give a metal moments that are too large, or that the real one lacks, and can choose the wrong order."], "caution": "Some of these results are doubtful; see the notes after them.", "values": {"sites": {"Nb": {"Vzz_1e21_V_per_m2": 3.67, "asymmetry": 0.66, "isotope": "93Nb", "quadrupole_coupling_size_MHz": 28.4, "highest_NQR_line_MHz": 4.56}, "Sb": {"Vzz_1e21_V_per_m2": -35.4, "asymmetry": 0.42, "Vzz_axis": "along b", "isotope": "121Sb", "quadrupole_coupling_size_MHz": 464, "highest_NQR_line_MHz": 135}, "O1": {"Vzz_1e21_V_per_m2": -6.63, "asymmetry": 0.98, "isotope": "17O", "quadrupole_coupling_size_MHz": 4.1, "highest_NQR_line_MHz": 1.09}, "O2": {"Vzz_1e21_V_per_m2": 1.43, "asymmetry": 0.37, "isotope": "17O", "quadrupole_coupling_size_MHz": 0.887, "highest_NQR_line_MHz": 0.259}, "O3": {"Vzz_1e21_V_per_m2": -2.77, "asymmetry": 0.83, "isotope": "17O", "quadrupole_coupling_size_MHz": 1.72, "highest_NQR_line_MHz": 0.466}}}, "structure": {"cell": {"a": 16.936, "b": 4.969, "c": 5.531, "beta": 90.8}, "sites": [["Nb", "8f", 0.1731, 0.2443, 0.175], ["Sb", "4e", 0, 0.6957, 0.25], ["O", "8f", 0.067, 0.4199, 0.0819], ["O", "8f", 0.139, 0.0487, 0.437], ["O", "8f", 0.2194, 0.4325, 0.8479]], "relaxed_in": "r²SCAN", "starting_structure": "a calculated one from the Materials Project"}, "ground_state": {"method": "r²SCAN", "program": "dft", "energy_above_hull_meV_per_atom": 71, "magnetic_order": "ferromagnetic", "kind_of_order_is_decided_in_this_method": false}, "notes_on_the_results": {"notes": ["By Löwdin's projections, Sb's p orbital along the axis of Vzz holds 0.81 electrons, and the two across it 0.50 each on average. These counts move charge from anions to cations, so they compare only between sites with like neighbours, and to about 0.03 electron. In our tests such counts followed large changes of a gradient, but not always those of about 10%.", "At Nb, O1, O2 and O3, a coarser mesh of k-points may change the gradient by up to a quarter, or by 0.04 × 10²¹ V/m² where it is small.", "Where the asymmetry is near 1, Vzz's sign and axis say little.", "The remaining notes are on the crystal's structure and ground state.", "The magnetic order is undecided, since the lowest states are too close to rank with confidence."]}, "run_times": {"this_property": ["r²SCAN single point with electric field gradients, 2 runs (18 atoms, spin-polarised): 35 s (405 k-points) and 53 s (864 k-points) on 16 vCPUs (AMD EPYC).", "r²SCAN single point (18 atoms, 480 k-points, spin-polarised): 60 s on 16 vCPUs (AMD EPYC).", "Together these used 39 vCPU-minutes."]}}